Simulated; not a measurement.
{"formula": "Ca2O(SO4)", "space_group": "C2/m", "property": "spin–orbit splittings at the band edges", "method": {"name": "r²SCAN with spin–orbit coupling", "program": "dft", "known_error": "In our tests on 11 semiconductors with no atom heavier than tellurium, r²SCAN's split-off energies were typically 5% under the measured ones (in Carrier and Wei, arXiv:cond-mat/0403409), while its gaps are usually too narrow, and its spin splittings have had only one test against measurement (Sakano et al., arXiv:1205.3005)."}, "notes": ["The bands, and so the gap, were made self-consistent with spin–orbit coupling, with no atom moved.", "The crystal has an inversion, which with time reversal keeps every level twofold, so no band's spins are split.", "Coordinates of k are in the reciprocal axes of the conventional cell.", "The remaining notes are on the crystal's structure and ground state.", "The gap in r²SCAN is typically 20 to 30% too narrow, by our tests."], "values": {"r²SCAN_gap_without_the_coupling_eV": 4.02, "r²SCAN_gap_with_the_coupling_eV": 4.02, "valence_top_at": "zone-boundary point k = (1, 0, −0.5)", "conduction_bottom_at": "Γ", "valence_spin_splitting_meV": 0, "valence_spin_splitting_coefficient_α_eV_Å": 0, "conduction_spin_splitting_meV": 0, "conduction_spin_splitting_coefficient_α_eV_Å": 0}, "structure": {"cell": {"a": 12.158, "b": 5.533, "c": 6.926, "beta": 110.62}, "sites": [["Ca", "4i", 0.0076, 0, 0.7697], ["Ca", "4i", 0.3537, 0, 0.8845], ["S", "4i", 0.3147, 0, 0.3562], ["O", "4g", 0, 0.2495, 0], ["O", "4i", 0.1957, 0, 0.3654], ["O", "4i", 0.4019, 0, 0.5664], ["O", "8j", 0.1712, 0.2818, 0.7617]], "relaxed_in": "r²SCAN", "starting_structure": "a calculated one from the Open Quantum Materials Database"}, "ground_state": {"method": "r²SCAN", "program": "dft", "energy_above_hull_meV_per_atom": 99, "magnetic_order": "none"}, "notes_on_the_results": {"notes": ["Without the coupling, neither edge is a threefold level that lies clear of the other bands, so no split-off energy is given."]}, "run_times": {"this_property": ["r²SCAN+SOC single point with band energies (16 atoms, 48 k-points, with a search for the band edges over many further k-points): 12 s on 16 vCPUs (AMD EPYC)."]}}